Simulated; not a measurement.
{"formula": "AuSe", "space_group": "C2/m", "property": "Bader charges", "method": {"name": "r²SCAN, with Bader's analysis of the density", "program": "our DFT code", "known_error": "In our tests on over 100 crystals, our DFT code's and VASP's mean charges of an element differed by 0.01 e in the median, and by about 0.3 e at most, in perchlorates, where our DFT code's match a calculation with all the electrons."}, "notes": ["A Bader charge is not an oxidation state: in a salt it's usually smaller, and in an alloy it also counts how the atoms share the space.", "Our own script averages the atoms' charges, and gives any maximum of the density on a bond between two like atoms of a non-metal or metalloid to those atoms.", "Electrons between the atoms, as in an electride, count as an atom's unless the density has a maximum there.", "The values leave out spin–orbit coupling.", "The remaining notes are on the crystal's structure and ground state.", "A crystal with this formula and space group has been made, but this one began from another, predicted structure, and needn't have the same arrangement of atoms."], "values": {"mean_charges_e": {"Au": 0.03, "Se": -0.03}, "mean_basin_volumes_Å3": {"Au": 24.0, "Se": 23.5}}, "structure": {"cell": {"a": 5.835, "b": 7.15, "c": 4.809, "beta": 108.69}, "sites": [["Au", "4e", 0.25, 0.25, 0], ["Se", "4i", 0.2163, 0, 0.6389]], "relaxed_in": "r²SCAN", "starting_structure": "a calculated one from the Alexandria database"}, "ground_state": {"method": "r²SCAN", "program": "our DFT code", "energy_above_hull_meV_per_atom": 39, "magnetic_order": "none"}, "notes_on_the_results": {"notes": ["The remaining notes are on the crystal's structure and ground state.", "The crystal lies 39 meV per atom above another structure of this formula, a measured one (COD 1510294) in space group C2/m too but with its atoms arranged differently."]}, "run_times": {"this_property": ["Our DFT code, r²SCAN single point with Bader charges (4 atoms, 2,304 k-points): 8 s on 16 vCPUs (AMD EPYC)."]}}